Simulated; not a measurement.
{"formula": "BaBiO(BO3)", "space_group": "Pnma", "property": "surface energy and band edges", "of": {"face": "(1 0 1)", "termination": "2 O, with O at 0.13 Å beneath it as cut"}, "method": {"name": "r²SCAN on a slab, with HSE06 for the band edges that are marked so", "program": "dft", "known_error": "In our tests on ten faces, ionisation energies were on average 0.4 eV off in HSE06 and 0.8 in r²SCAN, and up to 1.1 and 1.7 too low (MgO), and seven faces' affinities 0.3 and 0.4 eV off on average, and up to 0.9 and 1.2; the surface energy is untested."}, "notes": ["The band edges are the crystal's own, and leave out the face's states in the gap.", "The cut breaks 9.0 Ba–O (2.81 to 2.89 Å) bonds per nm², for the two new faces together.", "The slab is bare and stoichiometric. A learned potential (PET-OMat) chose its cut and starting positions, from which r²SCAN relaxed it, with its middle held. A reconstruction may have been missed.", "The remaining notes are on the crystal's structure and ground state.", "With spin–orbit coupling a gap in r²SCAN is usually too narrow, so it needn't be nearer the real one than the gap without."], "values": {"surface_energy_J_per_m2": 0.31, "ionisation_energy_eV": 5.99, "electron_affinity_eV": 1.84, "ionisation_energy_hse06_eV": 6.59, "electron_affinity_hse06_eV": 1.59, "gap_at_face_eV": 3.85, "filled_surface_states_above_valence_top_eV": 0.3, "tensile_surface_stress_averaged_over_directions_N_per_m": 0.4, "outer_atoms_move_out_from_slab_middle_A": {"O": -0.14}}, "structure": {"cell": {"a": 8.648, "b": 5.15, "c": 9.715}, "sites": [["Ba", "4c", 0.0069, 0.25, 0.184], ["Bi", "4c", 0.1936, 0.25, 0.562], ["B", "4c", 0.2987, 0.25, 0.9429], ["O", "4c", 0.311, 0.25, 0.0853], ["O", "4c", 0.4241, 0.25, 0.5839], ["O", "8d", 0.2066, 0.5141, 0.3771]], "relaxed_in": "r²SCAN", "starting_structure": "a calculated one from the Materials Project", "slab": {"atoms": 84, "thickness_A": 19.4, "surface_cell": {"a": 5.15, "b": 13.01, "gamma": 90.0}}}, "ground_state": {"method": "r²SCAN", "program": "dft", "energy_above_hull_meV_per_atom": 0, "magnetic_order": "none"}, "notes_on_the_results": {"notes": ["The values leave out spin–orbit coupling, which takes the crystal's gap from 4.16 to 3.94 eV, and can move both band edges.", "The remaining notes are on the crystal's structure and ground state.", "Without spin–orbit coupling, a wide gap in r²SCAN of an oxide of Bi is typically within about 10% of the measured edge of absorption."]}, "run_times": {"this_property": ["The learned potential PET-OMat, first guess at the structure, which DFT may not use (28 atoms): 10 s on 4 vCPUs (Intel Xeon).", "The learned potential PET-OMat, screening and relaxations of candidate slabs, 3 runs (at most 128 atoms): from 90 s (1 face) to 12 min (14 faces) on 16 vCPUs, summing to 16 min.", "r²SCAN relaxation in a fixed cell, 6 runs (8 k-points, cell with vacuum): from 40 s (56 atoms, 6 steps) to 87 s (84 atoms, 6 steps) on 16 vCPUs (AMD EPYC), summing to 6.0 min.", "r²SCAN single point, 6 runs (cell with vacuum): from 16 s (56 atoms, 8 k-points) to 95 s (56 atoms, 12 k-points) on 16 vCPUs, summing to 5.7 min.", "r²SCAN single point, 6 runs: from 17 s (28 atoms, 36 k-points) to 75 s (56 atoms, 6 k-points, cell with vacuum) on 4 vCPUs (AMD EPYC), summing to 4.1 min.", "r²SCAN single point with band energies, 3 runs (84 atoms, cell with vacuum): from 66 s (8 k-points, bands at 18 k-points) to 3.0 min (12 k-points, bands at 18 k-points) on 16 vCPUs (AMD EPYC), summing to 6.6 min.", "r²SCAN single point with band energies, 2 runs (28 atoms, bands at 1 k-point): 15 s (18 k-points) and 16 s (16 k-points) on 4 vCPUs (AMD EPYC).", "HSE06 single point with band energies (28 atoms, 18 k-points, bands at 4 k-points): 34 s on 16 vCPUs (AMD EPYC).", "HSE06 single point, 3 runs (56 atoms, cell with vacuum): from 11 min (3 k-points) to 17 min (6 k-points) on 16 vCPUs (AMD EPYC), summing to 40 min.", "Together these used 20 vCPU-hours.", "These runs were for 3 cuts of its faces together."]}}